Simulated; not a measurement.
{"formula": "Ca5Co2Sc2O12", "space_group": "C2", "property": "band gap", "method": {"name": "HSE06, without phonons or spin–orbit coupling", "program": "dft", "known_error": "In our tests on 44 magnetic insulators of 3d metals, HSE06 missed the measured gap, mostly an edge of absorption, by 0.7 eV on average, and was usually too wide."}, "notes": ["Whether the gap is direct is judged in the zone of the magnetic cell, which is twice as large as the crystal's primitive cell and folds its bands.", "Excitations within a partly filled d shell can absorb light far below this gap.", "The remaining notes are on the crystal's structure and ground state.", "r²SCAN+U can choose the wrong magnetic order, or give one to a crystal that really has none."], "caution": "The crystal's structure or ground state is in some doubt; see the notes after the results.", "structure": {"cell": {"a": 8.919, "b": 9.093, "c": 6.329, "beta": 94.89}, "sites": [["Ca", "2a", 0, 0, 0], ["Ca", "4c", 0.1826, 0.544, 0.6267], ["Ca", "4c", 0.1895, 0.6835, 0.1394], ["Co", "4c", 0.25, 0.3626, 0.2457], ["Sc", "2a", 0, 0.362, 0], ["Sc", "2b", 0, 0.874, 0.5], ["O", "4c", 0.0646, 0.7667, 0.7968], ["O", "4c", 0.0711, 0.4726, 0.2812], ["O", "4c", 0.1334, 0.0262, 0.6765], ["O", "4c", 0.1393, 0.197, 0.1443], ["O", "4c", 0.2144, 0.8009, 0.4672], ["O", "4c", 0.2251, 0.4279, 0.9559]], "relaxed_in": "r²SCAN+U (U = 2.3 eV on Co)", "starting_structure": "a calculated one from the Materials Project"}, "values": {"band_gap_eV": 3.12, "gap_type": "indirect, but nearly direct", "least_direct_gap_eV": 3.14, "sizes_of_the_largest_moments_within_atomic_spheres_μB": {"Co": 1.03}}, "ground_state": {"method": "r²SCAN+U", "program": "dft", "energy_above_hull_meV_per_atom": 71, "band_gap_eV": 1.9, "magnetic_order": "antiferromagnetic", "kind_of_order_is_decided_in_this_method": false}, "notes_on_the_results": {"notes": ["The remaining notes are on the crystal's structure and ground state.", "The crystal's relaxation began in space group P2 with 42 atoms in the primitive cell, and ended within 0.03 Å of the higher symmetry of space group C2.", "The magnetic order is undecided, since the lowest states are too close to rank with confidence.", "The gap depends on the order: in r²SCAN+U and on the same k-points, another state, with a net moment of 1.0 μB per formula unit, has a gap that is 0.08 eV narrower."]}, "run_times": {"this_property": ["HSE06 single point with band energies (42 atoms, 16 k-points, bands at 6 k-points, spin-polarised): 3.7 min on 32 vCPUs (Intel Xeon)."]}}